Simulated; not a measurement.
{"formula": "Ba3Sr2Ag2", "space_group": "C2/m", "property": "relaxed structure and formation energy", "method": {"name": "r²SCAN", "program": "dft", "known_error": "On alloys and other crystals with few anions or none in our tests, it missed measured formation enthalpies by 0.05 eV per atom and volumes by 1.5% on average. Its competing phases and elements may have used any of our builds. Put on one zero, their energies agreed within 0.13 meV per atom in nine of ten, but about one magnetic run in fifty ended in another state."}, "notes": ["In our tests the cohesive energies of 22 transition metals missed by 0.4 eV per atom on average, and a compound carries its elements' errors in proportion.", "The states at the Fermi level are averaged over about 0.1 eV.", "A label such as Ba1 counts that element's sites, in the structure's order."], "values": {"formation_energy_eV_per_atom": null, "cohesive_energy_eV_per_atom": 2.36, "band_gap_eV": 0.0, "states_at_fermi_level_per_eV_per_atom": 0.88, "unenhanced_sommerfeld_coefficient_mJ_per_K2_per_mol_of_atoms": 2.08, "density_g_per_cm3": 4.17, "volume_Å3_per_atom": 45.72, "magnetic_order": "antiferromagnetic", "kind_of_order_is_decided_in_this_method": true, "net_moment_μB_per_formula_unit": 0.0, "dimensions_of_bonding": 3, "is_polar": false, "nearest_neighbours_Å": {"Sr–Ag": 3.3, "Ba–Ag": 3.46}, "neighbours": {"Ba1": "4 Ag at 3.53 Å, 4 Ba (2 at 4.18 and 2 at 4.43 Å) and 6 Sr (2 at 4.37 and 4 at 4.52 Å)", "Ba2": "3 Ag (2 at 3.46 and 1 at 3.60 Å), 6 Ba at 4.18 to 4.43 Å and 2 Sr at 4.38 Å", "Sr": "2 Ag at 3.30 Å (84° apart), 4 Sr (2 at 4.26 and 2 at 4.43 Å) and 7 Ba at 4.37 to 4.57 Å [1 more Ag at 4.50 Å]", "Ag": "2 Sr at 3.30 Å and 5 Ba (2 at 3.46, 2 at 3.53 and 1 at 3.60 Å)"}, "energy_above_hull_meV_per_atom": null}, "structure": {"cell": {"a": 14.947, "b": 4.432, "c": 10.716, "beta": 115.6}, "sites": [["Ba", "2a", 0, 0, 0], ["Ba", "4i", 0.1148, 0, 0.4316], ["Sr", "4i", 0.3238, 0, 0.1869], ["Ag", "4i", 0.3229, 0, 0.7668]], "relaxed_in": "r²SCAN", "before_relaxation": {"source": "a calculated one from the Alexandria database", "space_group": "C2/m", "cell": {"a": 14.835, "b": 4.483, "c": 10.581, "beta": 115.45}, "sites": [["Ba", "2a", 0, 0, 0], ["Ba", "4i", 0.117, 0, 0.4318], ["Sr", "4i", 0.3291, 0, 0.1846], ["Ag", "4i", 0.3203, 0, 0.7731]]}}, "notes_on_the_results": {"notes": ["A learned potential took the first steps in at least one of the crystal's relaxations, and DFT finished the one that gave this structure. No distortion of lower symmetry was looked for, except any that an order of spins or orbitals brings, so the crystal may be unstable against one.", "The energy above the hull has no value, since the competing phases weren't searched for spins that no one atom holds, which could lower them too. Nor were the elements, so the formation energy, which such spins could change by much of its size, has no value either.", "The spin density's absolute value adds up to 1.93 μB per formula unit, and the moments within atomic spheres, without their signs, to 0.04. Before it's relaxed, this state lies 12.7 meV per atom below the one without spin. Another pattern of the spins is too close in energy to rank, so the pattern is in doubt, and with it the bands near the Fermi level. DFT often gives a metal weak moments that the real one lacks, so this one's may not be real.", "The lowest ferrimagnetic state lies 3.2 meV per atom above this one, with the full k-points and before either is relaxed."]}, "run_times": {"relaxation_and_ground_state": ["The learned potential PET-MAD, first guess at the structure, which DFT may not use (7 atoms): 12 s on 4 vCPUs (AMD EPYC).", "r²SCAN single point, 4 runs (7 atoms): from 13 s (108 k-points, light settings) to 41 s (108 k-points, spin-polarised, light settings) on 4 vCPUs, summing to 2.0 min.", "r²SCAN relaxation, 5 runs (7 atoms): from 25 s (54 k-points, spin-polarised, 3 steps) to 2.4 min (120 k-points, spin-polarised, 12 steps) on 16 vCPUs (AMD EPYC), summing to 5.5 min.", "r²SCAN single point, 19 runs: from 19 s (7 atoms, 72 k-points, light settings) to 12 min (7 atoms, 288 k-points, spin-polarised) on 4 vCPUs (Intel Xeon), summing to 54 min.", "r²SCAN relaxation (14 atoms, 60 k-points, spin-polarised, 6 steps): 3.6 min on 4 vCPUs (Intel Xeon).", "r²SCAN relaxation (14 atoms, 144 k-points, spin-polarised, 3 steps): 5.6 min on 16 vCPUs (Intel Xeon).", "r²SCAN single point with band energies (14 atoms, 144 k-points, bands at 117 k-points, spin-polarised): 3.5 min on 16 vCPUs (Intel Xeon).", "Together these used 7.9 vCPU-hours."]}}